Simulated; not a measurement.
{"formula": "C11H11CdN3O8", "space_group": "P-1", "property": "relaxed structure and formation energy", "method": {"name": "r²SCAN+rVV10", "program": "dft", "known_error": "On molecular and organic crystals with hydrogen in our tests, none with a Hubbard U, it put 14 formation energies 0.1 eV per atom below their measured enthalpies, and made volumes 5% too small, on average. Its competing phases and elements may have used any of our builds. Put on one zero, their energies agreed within 0.13 meV per atom in nine of ten, but about one magnetic run in fifty ended in another state."}, "notes": ["The hull is built from a list of measured and predicted phases of these elements, in the same method. Most of those were relaxed by a learned potential and then loosely by DFT, which in a few left the potential's cell as it was.", "The formation energy leaves out zero-point energy, which matters with so much hydrogen, and in our tests those of compounds rich in N–H bonds lay 0.06 to 0.19 eV per atom below their measured enthalpies.", "An organic compound can lie far above the hull and still keep, since its bonds change only over high barriers.", "The groups are judged by their atoms' distances, and leave out bonds to metals.", "A label such as C1 counts that element's sites, in the structure's order.", "The formation energy is relative to hcp Cd, graphite, O₂ molecules, N₂ molecules and H₂ molecules.", "Our list of phases has no other structure of this formula, so none was compared.", "The gap in r²SCAN+rVV10 is typically 20 to 30% too narrow, by our tests."], "structure": {"cell": {"a": 8.944, "b": 9.408, "c": 9.417, "alpha": 115.02, "beta": 103.81, "gamma": 101.1}, "sites": [["Cd", "2i", 0.0336, 0.1915, 0.4623], ["C", "2i", 0.1176, 0.9138, 0.2826], ["C", "2i", 0.1411, 0.6769, 0.0425], ["C", "2i", 0.1487, 0.434, 0.7934], ["C", "2i", 0.1916, 0.7822, 0.215], ["C", "2i", 0.2083, 0.5524, 0.9783], ["C", "2i", 0.3153, 0.7686, 0.3255], ["C", "2i", 0.3008, 0.7562, 0.6918], ["C", "2i", 0.3287, 0.5348, 0.0881], ["C", "2i", 0.3408, 0.0186, 0.776], ["C", "2i", 0.3816, 0.6453, 0.2588], ["C", "2i", 0.4889, 0.0038, 0.8341], ["O", "2i", 0.0419, 0.4525, 0.6941], ["O", "2i", 0.0488, 0.9636, 0.1879], ["O", "2i", 0.1291, 0.9738, 0.4341], ["O", "2i", 0.1372, 0.3691, 0.3728], ["O", "2i", 0.2046, 0.3159, 0.743], ["O", "2i", 0.217, 0.1729, 0.1092], ["O", "2i", 0.4053, 0.2464, 0.4907], ["O", "2i", 0.4651, 0.5042, 0.6768], ["N", "2i", 0.2242, 0.8629, 0.6879], ["N", "2i", 0.4611, 0.8382, 0.7801], ["N", "2i", 0.5133, 0.6302, 0.3724], ["H", "2i", 0.0476, 0.6912, 0.9575], ["H", "2i", 0.0634, 0.4208, 0.3343], ["H", "2i", 0.1451, 0.1427, -0.0021], ["H", "2i", 0.1637, 0.0841, 0.1273], ["H", "2i", 0.177, 0.315, 0.2821], ["H", "2i", 0.2465, 0.6228, 0.6295], ["H", "2i", 0.3098, 0.1276, 0.7887], ["H", "2i", 0.3583, 0.8527, 0.4594], ["H", "2i", 0.381, 0.4378, 0.0411], ["H", "2i", 0.3914, 0.9054, 0.0887], ["H", "2i", 0.4495, 0.2104, 0.1964]], "relaxed_in": "r²SCAN+rVV10", "before_relaxation": {"source": "a measured one from the Crystallography Open Database", "space_group": "P-1", "cell": {"a": 9.142, "b": 9.597, "c": 9.904, "alpha": 117.25, "beta": 104.93, "gamma": 98.44}, "sites": [["Cd", "2i", 0.022, 0.1897, 0.4675], ["C", "2i", 0.112, 0.9182, 0.2798], ["C", "2i", 0.1321, 0.6811, 0.0385], ["C", "2i", 0.1348, 0.4383, 0.788], ["C", "2i", 0.1836, 0.7841, 0.2072], ["C", "2i", 0.1967, 0.5553, 0.9701], ["C", "2i", 0.3044, 0.7644, 0.3101], ["C", "2i", 0.3105, 0.7697, 0.6934], ["C", "2i", 0.315, 0.5329, 0.0707], ["C", "2i", 0.3364, 0.0228, 0.7647], ["C", "2i", 0.3673, 0.6389, 0.2376], ["C", "2i", 0.4817, 0.0149, 0.8302], ["O", "2i", 0.0304, 0.4605, 0.696], ["O", "2i", 0.0428, 0.9697, 0.1937], ["O", "2i", 0.1262, 0.9779, 0.4275], ["O", "2i", 0.1319, 0.3579, 0.3868], ["O", "2i", 0.1866, 0.3181, 0.735], ["O", "2i", 0.2176, 0.1591, 0.1099], ["O", "2i", 0.4332, 0.2695, 0.5147], ["O", "2i", 0.4739, 0.5125, 0.7156], ["N", "2i", 0.2294, 0.8685, 0.6784], ["N", "2i", 0.4627, 0.8536, 0.7836], ["N", "2i", 0.495, 0.6167, 0.3448], ["H", "2i", 0.0534, 0.6966, 0.9706], ["H", "2i", 0.0884, 0.448, 0.4128], ["H", "2i", 0.1602, 0.2035, 0.0704], ["H", "2i", 0.1838, 0.0552, 0.0452], ["H", "2i", 0.2452, 0.3999, 0.4436], ["H", "2i", 0.2667, 0.6569, 0.6471], ["H", "2i", 0.313, 0.1179, 0.7765], ["H", "2i", 0.3413, 0.8331, 0.423], ["H", "2i", 0.3582, 0.4482, 0.0268], ["H", "2i", 0.4239, 0.898, 0.1058], ["H", "2i", 0.4636, 0.1864, 0.1915]]}}, "values": {"formation_energy_eV_per_atom": -0.486, "energy_above_hull_meV_per_atom": 261, "cohesive_energy_eV_per_atom": 4.87, "band_gap_eV": 2.24, "gap_is_direct": false, "least_direct_gap_eV": 2.29, "density_g_per_cm3": 2.15, "volume_Å3_per_atom": 9.67, "magnetic_order": "none", "covalent_groups_of_non_metals_per_formula_unit": {"C8H3NO6": 1, "C3H4N2": 1, "H2O": 2}, "dimensions_of_bonding": 1, "is_polar": false, "nearest_neighbours_Å": {"O–H": 0.97, "N–H": 1.02, "C–H": 1.08, "O–N": 1.22, "C–O": 1.26, "C–N": 1.33, "C–C": 1.37, "Cd–N": 2.23}, "neighbours": {"Cd": "1 N at 2.23 Å and 6 O at 2.31 to 2.62 Å", "C1 and C3": "2 O at 1.26 Å (122° apart) and 1 C at 1.49 to 1.50 Å", "C2, C6 and C8": "1 H at 1.08 Å and 2 C at 1.38 to 1.39 Å (C–C–C 118 to 121°)", "C4 and C5": "3 C at 1.39 to 1.50 Å", "C7": "1 H at 1.08 Å and 2 N at 1.33 and 1.34 Å (N–C–N 110°)", "C9 and C11": "1 H at 1.08 Å, 1 C at 1.37 Å and 1 N at 1.37 to 1.38 Å (C–C–N 106 to 109°)", "C10": "2 C at 1.38 and 1.39 Å and 1 N at 1.46 Å", "O1 and O2": "1 C at 1.26 Å and 1 Cd at 2.47 to 2.62 Å (C–O–Cd 85 to 88°)", "O3": "1 C at 1.26 Å and 2 Cd at 2.31 and 2.56 Å", "O4": "2 H at 0.98 Å (107° apart) and 1 Cd at 2.31 Å", "O5": "1 C at 1.26 Å and 1 Cd at 2.34 Å (C–O–Cd 95°)", "O6": "2 H at 0.97 and 0.98 Å (103° apart)", "O7 and O8": "1 N at 1.22 Å", "N1": "2 C at 1.33 and 1.38 Å (107° apart) and 1 Cd at 2.23 Å", "N2": "1 H at 1.02 Å and 2 C at 1.34 and 1.37 Å (C–N–C 108°)", "N3": "2 O at 1.22 Å (125° apart) and 1 C at 1.46 Å", "H1, H6, H7, H8, H9 and H10": "1 C at 1.08 Å", "H2 and H4": "1 O at 0.98 Å, facing 1 O at 1.72 to 1.74 Å (O–H···O 165 to 168°)", "H3 and H5": "1 O at 0.97 to 0.98 Å, facing 1 O at 1.79 to 1.86 Å (O–H···O 156 to 166°)", "H11": "1 N at 1.02 Å, facing 1 O at 1.94 Å (N–H···O 147°)"}, "shortest_distances_of_other_pairs_Å": {"Cd–C": 2.74, "Cd–Cd": 3.92}, "lowest_mixture_of_other_formulas": [{"formula": "NH4CH2O2N", "space_group": "Ibam", "share_of_atoms": 0.324, "formation_energy_eV_per_atom": -0.731, "structure_is_from": "the Materials Project"}, {"formula": "NH4HCO3", "space_group": "Pccn", "share_of_atoms": 0.294, "formation_energy_eV_per_atom": -0.965, "structure_is_from": "the Materials Project"}, {"formula": "C", "share_of_atoms": 0.235}, {"formula": "CdCO3", "space_group": "R-3c", "share_of_atoms": 0.147, "formation_energy_eV_per_atom": -1.547, "structure_is_from": "the Materials Project"}], "energy_above_that_mixture_meV_per_atom": 261}, "measured": ["The calculation began from the structure of COD 7238103 (Zhang et al., CrystEngComm, 2005, doi:10.1039/b510446g)."], "notes_on_the_results": {"notes": ["DFT reaches this structure both by itself and after a learned potential has taken the relaxation's first steps. No distortion of lower symmetry was looked for, except any that an order of spins or orbitals brings, so the crystal may be unstable against one.", "Its volume ends 7% smaller than in the measured structure from which it began. The calculation leaves out thermal and zero-point expansion.", "Through its 6 O, Cd shares an edge with 1 Cd. That count leaves out C and N.", "The strongest bonds, judged by their lengths, form chains and separate H₂O groups, and the shortest contact between those is O–H at 1.72 Å. That joins two of one kind of part, and not parts of different kinds. Between atoms other than H it is O–O at 2.69 Å.", "No moments survive from a start with parallel spins.", "The band gap is indirect, from the zone-boundary point k = (0.5, 0.5, −0.5) to the zone-boundary point k = (0.5, 0, 0). The least direct gap lies at the zone-boundary point k = (0, 0.5, 0). Here k is in the reciprocal axes of the conventional cell."]}, "run_times": {"relaxation_and_ground_state": ["The learned potential PET-MAD, first guess at the structure, which DFT may not use (68 atoms): 49 s on 4 vCPUs (AMD EPYC).", "r²SCAN+rVV10 single point, 2 runs (68 atoms, 18 k-points, spin-polarised): 18 to 25 s each on 16 vCPUs (AMD EPYC).", "r²SCAN+rVV10 relaxation, 4 runs (68 atoms): from 16 s (18 k-points, 2 steps) to 60 s (18 k-points, 14 steps) on 16 vCPUs (AMD EPYC), summing to 2.8 min.", "r²SCAN+rVV10 single point with band energies, 2 runs (68 atoms, 18 k-points): 21 s (bands at 67 k-points) and 38 s (bands at 76 k-points) on 16 vCPUs.", "Together these used 76 vCPU-minutes."]}}